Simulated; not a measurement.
{"formula": "Ba6IrN", "space_group": "C2/m", "property": "one free layer's structure and bands, and the energy to peel it off the crystal", "method": {"name": "r²SCAN+rVV10", "program": "dft", "known_error": "Layers with moments or a Hubbard U are all but untested against measurement, and in our tests of r²SCAN+rVV10 on others its exfoliation energies lay within the wide scatter of measurements for three crystals and 35% under the one measurement for a fourth, and of gapless layers only graphene has been compared, whose work function it put 0.3 eV too low."}, "notes": ["Energies are for each Å² that the layer has in the crystal.", "The layer's values leave out spin–orbit coupling.", "r²SCAN can give a metal moments that the real one lacks, so the layer's may be false, and so may the bands that it has with them.", "The layer was relaxed with about 14 Å of vacuum between its images, keeping its symmetry, and wasn't tested for distortions or unstable vibrations. Its cell is converged to about 0.3% by its stress, with any steps made between relaxations in fixed cells.", "The space group and the ground state are the bulk crystal's, as are the sizes of the errors in the later notes, though their warnings about the method hold for the layer too."], "caution": "Some of these results are doubtful; see the notes after them.", "structure": {"free_layer": {"layer_group_in_its_standard_setting": "cmmm", "cell": {"a": 7.246, "b": 7.246, "gamma": 108.58}, "columns": ["element", "x", "y", "height_Å"], "atoms": [["Ba", 0.2657, 0.2657, -1.941], ["Ba", 0.7343, 0.7343, -1.941], ["Ba", 0.267, 0.733, 0.0], ["Ba", 0.733, 0.267, 0.0], ["Ba", 0.2657, 0.2657, 1.941], ["Ba", 0.7343, 0.7343, 1.941], ["Ir", 0.0, 0.0, 0.0], ["N", 0.5, 0.5, 0.0]], "relaxed_in": "r²SCAN+rVV10"}, "bulk_crystal": {"cell": {"a": 7.375, "b": 13.64, "c": 7.37, "beta": 109.2}, "sites": [["Ba", "4i", 0.2588, 0, 0.7268], ["Ba", "8j", 0.2274, 0.3595, 0.7389], ["Ir", "2a", 0, 0, 0], ["N", "2d", 0, 0.5, 0.5]], "relaxed_in": "r²SCAN+rVV10", "starting_structure": "a calculated one from the Alexandria database"}}, "values": {"exfoliation_energy_meV_per_Å2": 36.3, "exfoliation_energy_meV_per_atom": 233, "layer_band_gap_eV": 0.0, "layer_states_at_fermi_level_per_eV_per_atom": 0.75, "layer_work_function_eV": 2.51, "layer_magnetic_order": "ferromagnetic", "layer_net_moment_μB_per_formula_unit": 0.97, "layer_thickness_between_outermost_nuclei_Å": 3.88, "layer_strain_when_freed_percent": {"least": -2.1, "greatest": -1.0}, "layer_spacing_in_the_crystal_Å": 6.82, "shortest_contact_between_layers_Å": 4.71}, "ground_state": {"method": "r²SCAN+rVV10", "program": "dft", "energy_above_hull_meV_per_atom": 79, "magnetic_order": "none", "kind_of_order_is_decided_in_this_method": false}, "notes_on_the_results": {"notes": ["Those differ slightly, which adds to the error of any difference between the runs, and can by itself fail a check.", "Unlike the crystal, the free layer has moments, from a start with parallel spins, which alone was tried.", "The shortest contact between the crystal's layers is Ba–Ba, which may be partly a chemical bond, unlike those in the van der Waals crystals of our tests.", "The remaining notes are on the crystal's structure and ground state.", "A rougher run with a net moment of 1 μB held in the primitive cell lay 12.3 meV per atom lower, so a state with moments probably lies lower."]}, "run_times": {"this_property": ["r²SCAN+rVV10 single point, 5 runs (8 atoms, 640 k-points): 31 to 35 s each on 16 vCPUs (AMD EPYC), summing to 2.8 min.", "r²SCAN+rVV10 single point, 4 runs (8 atoms, 64 k-points, cell with vacuum): from 27 s to 2.9 min (spin-polarised) on 16 vCPUs (AMD EPYC), summing to 6.8 min.", "r²SCAN+rVV10 relaxation in a fixed cell, 7 runs (8 atoms, 64 k-points, spin-polarised, cell with vacuum): from 4.1 min (5 steps) to 8.9 min (7 steps) on 16 vCPUs (AMD EPYC), summing to 45 min.", "r²SCAN+rVV10 single point with band energies (8 atoms, 64 k-points, bands at 70 k-points, spin-polarised, cell with vacuum): 77 s on 16 vCPUs (AMD EPYC).", "Together these used 15 vCPU-hours."]}}